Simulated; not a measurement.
{"film": "amorphous In–Ga oxide (In:Ga = 1:5)", "defect": "one H in an oxygen vacancy", "method": "Plane-wave PAW DFT in VASP 6.6.1, with the potentials In_d, Ga_d_GW, Zn, O and H, at 450 eV, in a periodic amorphous cell of about 72 metal atoms, made self-consistent at the one k-point (¼, ¼, ¼). Each run begins with a rough one in PBEsol, which in a charged cell gives a BRMIX warning, as it starts from neutral atoms. Every run is a single point at a structure that r²SCAN relaxed in our DFT code, in a cell that a learned potential had quenched. A defect's structure is a minimum from a search about one site. It needn't be the lowest there, nor its charge the stable one. The cell has one defect for about 100 O, and a uniform background cancels any charge. Its O are matched to the perfect film's by the least movement, which also names any vacant site, and a distance from the defect is from the nearest of that site and its H. r²SCAN and LAK are meta-GGAs, and HSE06 is a screened hybrid. A shift is a core electron's binding energy, as XPS sees it, less its element's mean in the perfect cell. An initial-state shift has no hole, and is that of the depth of r²SCAN's 1s level, for the metals too. A shift with the hole comes from the cost in total energy of taking an electron from one atom's O 1s, In 3d, Ga 2p or Zn 2p shell and out of the cell, while the valence electrons relax, without spin, and the atoms and the other core electrons are held. That cost less the 1s level's depth is set against its mean over eight O, or two atoms of that metal, drawn at random from the perfect cell, and the difference is added to the initial-state shift. A defect's cell is aligned with the perfect one on the levels of the half of the atoms that lie furthest from the defect. The atoms described are any hydroxyl's O, the nearest metal to any H on metal and, where electrons are trapped, the nearby metal or pair of metals whose spheres gain most s electrons in r²SCAN. Beside an H, those must also match the metals that hold the electrons in our DFT code. If that leaves no O or no metal, the most changed one is added, which is that within 4 Å whose 1s level the defect moves most, up or down. In, Ga and Zn count as bonded to O within 2.65, 2.35 and 2.5 Å, and to H within 2.45, 2.2 and 2.25, and H to O within 1.3. Sites with no such form, which can be most of them, give no value. Two sites that lead to one form count once, and a quantity is over those that have it in all its methods.", "film's_making": "The film is modelled by 8 cubic, periodic and stoichiometric cells of 180 atoms, with no surface and no hydrogen of their own. A learned potential cooled each from a melt, at 10 K/ps from 1,900 to 700 K, at no pressure. r²SCAN relaxed the cells to zero pressure, though a cube keeps a shear stress of about 1 GPa, and aged them: it put a vacancy (neutral, and +2) or a proton at each O, or a hydride beside each metal atom, relaxed, undid that and relaxed again, and kept any form that was over 0.04 eV lower with no O–O or metal–metal bond. A wider search can still find lower ones. A sputtered or ALD film isn't made so, and its structure may differ.", "known_errors": "An initial-state shift can have the wrong sign beside a defect: in our first 450 or so defects, r²SCAN's hole added 0.4 to 1.0 eV at a hydroxyl, and took 0.3 to 1.0 eV from a metal with trapped electrons, 0.2 ± 0.1 from a hydride's metal and 0.1 ± 0.2 from an O beside a vacancy. Beside a charged defect that was alone, with no free carriers, the shifts would be roughly 0.2 eV higher for each positive charge and lower for each negative one, which can be 100% of them, and that isn't added. The few drawn atoms leave the zero of the shifts with a hole unsure by about 0.04 eV, or 8% of a shift of 0.5 eV. In five defects' cells, a cutoff of 600 eV or four k-points moved r²SCAN's shifts by at most 0.01 eV, or 2% of their mean size. Between gases, such shifts were within about 5% of those of PySCF with all electrons, though each metal had only two or three gases. No larger cell was tried, and no second code has repeated a film.", "lab_check": "Against hydroxyls' measured O 1s shifts in eight crystalline hydroxides and oxyhydroxides, r²SCAN's were 14% (0.16 eV) off on average, mostly too small, which passes our bar of 25%. LAK's and HSE06's were 12% off. In amorphous InGaZnO₄, ZnGa₂O₄ and ZnAl₂O₄, seven separations of O 1s from a metal's line, less the same in that metal's own oxide, were 92% (0.23 eV) off in r²SCAN, which misses that bar, though the sources themselves scatter by 0.1 to 0.3 eV. The shifts of metal–metal bonds in GaSe and InSe had the right sign and were 33% too small, but are too few for a test. No shift at a vacancy or a hydride was checked.", "summary_of": "XPS shifts", "density_g/cm³": 5.5, "cells": 8, "the Ga 2p shift of a metal with a share of the trapped electrons at charge −1 (with two electrons trapped on metals), with the hole, in eV": {"values": 42, "how_many_of_those_are_of_a_form_that": {"lies over another that a wider search found at its site": 21, "is of a sort that in HSE06 is almost never as stable as charge +1, except in Ga-rich films with no In": 42, "leaves a lasting rearrangement of the film": 6, "is shallow in r²SCAN, and may ionise in a larger cell": 6, "relaxes to another structure in HSE06": 2}, "mean": {"r²SCAN": -0.61, "LAK": -0.64, "HSE06": -0.65}, "standard_deviation": {"r²SCAN": 0.3, "LAK": 0.31, "HSE06": 0.32}, "least": {"r²SCAN": -1.51, "LAK": -1.52, "HSE06": -1.6}, "most": {"r²SCAN": -0.16, "LAK": -0.16, "HSE06": -0.19}, "mean_by_the_atom's_neighbours,_or_for_a_hydroxyl's_H_by_its_O's": {"3 O (25 values)": {"r²SCAN": -0.62, "LAK": -0.65, "HSE06": -0.67}, "3 O and 1 H (9 values)": {"r²SCAN": -0.64, "LAK": -0.68, "HSE06": -0.68}, "4 O (6 values)": {"r²SCAN": -0.55, "LAK": -0.56, "HSE06": -0.58}}}, "the Ga 2p shift of the nearest metal to an H on metal at charge +1, with the hole, in eV": {"values": 24, "how_many_of_those_are_of_a_form_that": {"leaves a lasting rearrangement of the film": 8, "relaxes to another structure in HSE06": 2, "lies over another that a wider search found at its site": 1}, "mean": {"r²SCAN": 0.09, "LAK": 0.09, "HSE06": 0.09}, "standard_deviation": {"r²SCAN": 0.34, "LAK": 0.35, "HSE06": 0.36}, "least": {"r²SCAN": -0.47, "LAK": -0.51, "HSE06": -0.51}, "most": {"r²SCAN": 0.8, "LAK": 0.84, "HSE06": 0.82}, "mean_by_the_atom's_neighbours,_or_for_a_hydroxyl's_H_by_its_O's": {"3 O and 1 H (16 values)": {"r²SCAN": 0.09, "LAK": 0.07, "HSE06": 0.09}, "4 O and 1 H (8 values)": {"r²SCAN": 0.1, "LAK": 0.11, "HSE06": 0.1}}}, "the Ga 2p shift of the nearest metal to an H on metal at charge −1 (with two electrons trapped on metals), with the hole, in eV": {"values": 22, "how_many_of_those_are_of_a_form_that": {"lies over another that a wider search found at its site": 11, "is of a sort that in HSE06 is almost never as stable as charge +1, except in Ga-rich films with no In": 22, "leaves a lasting rearrangement of the film": 3, "is shallow in r²SCAN, and may ionise in a larger cell": 2}, "mean": {"r²SCAN": -0.23, "LAK": -0.23, "HSE06": -0.25}, "standard_deviation": {"r²SCAN": 0.36, "LAK": 0.36, "HSE06": 0.38}, "least": {"r²SCAN": -0.98, "LAK": -1.0, "HSE06": -1.06}, "most": {"r²SCAN": 0.54, "LAK": 0.56, "HSE06": 0.56}, "mean_by_the_atom's_neighbours,_or_for_a_hydroxyl's_H_by_its_O's": {"3 O and 1 H (11 values)": {"r²SCAN": -0.23, "LAK": -0.25, "HSE06": -0.27}, "4 O and 1 H (10 values)": {"r²SCAN": -0.16, "LAK": -0.15, "HSE06": -0.17}}}, "the In 3d shift of a metal with a share of the trapped electrons at charge −1 (with two electrons trapped on metals), with the hole, in eV": {"values": 13, "how_many_of_those_are_of_a_form_that": {"lies over another that a wider search found at its site": 7, "is of a sort that in HSE06 is almost never as stable as charge +1, except in Ga-rich films with no In": 13, "leaves a lasting rearrangement of the film": 2, "is shallow in r²SCAN, and may ionise in a larger cell": 1}, "mean": {"r²SCAN": -0.5, "LAK": -0.51, "HSE06": -0.55}, "standard_deviation": {"r²SCAN": 0.31, "LAK": 0.31, "HSE06": 0.32}, "least": {"r²SCAN": -1.06, "LAK": -1.07, "HSE06": -1.13}, "most": {"r²SCAN": 0.02, "LAK": 0.02, "HSE06": -0.01}}, "the O 1s shift of the most changed O within 4 Å at charge +1, with the hole, in eV": {"values": 24, "how_many_of_those_are_of_a_form_that": {"leaves a lasting rearrangement of the film": 8, "relaxes to another structure in HSE06": 2, "lies over another that a wider search found at its site": 1}, "mean": {"r²SCAN": 0.27, "LAK": 0.28, "HSE06": 0.28}, "standard_deviation": {"r²SCAN": 0.33, "LAK": 0.33, "HSE06": 0.34}, "least": {"r²SCAN": -0.51, "LAK": -0.51, "HSE06": -0.5}, "most": {"r²SCAN": 0.86, "LAK": 0.86, "HSE06": 0.91}, "mean_by_the_atom's_neighbours,_or_for_a_hydroxyl's_H_by_its_O's": {"Ga3 (11 values)": {"r²SCAN": 0.26, "LAK": 0.27, "HSE06": 0.27}, "InGa2 (10 values)": {"r²SCAN": 0.26, "LAK": 0.28, "HSE06": 0.29}}}, "the O 1s shift of the most changed O within 4 Å at charge −1 (with two electrons trapped on metals), with the hole, in eV": {"values": 29, "how_many_of_those_are_of_a_form_that": {"lies over another that a wider search found at its site": 15, "is of a sort that in HSE06 is almost never as stable as charge +1, except in Ga-rich films with no In": 29, "leaves a lasting rearrangement of the film": 4, "is shallow in r²SCAN, and may ionise in a larger cell": 4, "relaxes to another structure in HSE06": 1}, "mean": {"r²SCAN": -0.41, "LAK": -0.42, "HSE06": -0.42}, "standard_deviation": {"r²SCAN": 0.51, "LAK": 0.52, "HSE06": 0.53}, "least": {"r²SCAN": -1.38, "LAK": -1.42, "HSE06": -1.45}, "most": {"r²SCAN": 0.96, "LAK": 0.98, "HSE06": 0.99}, "mean_by_the_atom's_neighbours,_or_for_a_hydroxyl's_H_by_its_O's": {"Ga3 (12 values)": {"r²SCAN": -0.12, "LAK": -0.13, "HSE06": -0.13}, "InGa2 (10 values)": {"r²SCAN": -0.6, "LAK": -0.62, "HSE06": -0.62}}}, "the change from the perfect film in the mean initial-state shift of the O within 4 Å of the defect at charge +1, in eV": {"values": 24, "how_many_of_those_are_of_a_form_that": {"leaves a lasting rearrangement of the film": 8, "relaxes to another structure in HSE06": 2, "lies over another that a wider search found at its site": 1}, "mean": {"r²SCAN": 0.14}, "standard_deviation": {"r²SCAN": 0.12}, "least": {"r²SCAN": -0.07}, "most": {"r²SCAN": 0.33}}, "the change from the perfect film in the mean initial-state shift of the O within 4 Å of the defect at charge −1 (with two electrons trapped on metals), in eV": {"values": 29, "how_many_of_those_are_of_a_form_that": {"lies over another that a wider search found at its site": 15, "is of a sort that in HSE06 is almost never as stable as charge +1, except in Ga-rich films with no In": 29, "leaves a lasting rearrangement of the film": 4, "is shallow in r²SCAN, and may ionise in a larger cell": 4, "relaxes to another structure in HSE06": 1}, "mean": {"r²SCAN": -0.09}, "standard_deviation": {"r²SCAN": 0.08}, "least": {"r²SCAN": -0.21}, "most": {"r²SCAN": 0.08}}, "the change from the perfect film in the number of the cell's O with an initial-state shift of over +0.8 eV at charge +1": {"values": 24, "how_many_of_those_are_of_a_form_that": {"leaves a lasting rearrangement of the film": 8, "relaxes to another structure in HSE06": 2, "lies over another that a wider search found at its site": 1}, "mean": {"r²SCAN": 0.92}, "standard_deviation": {"r²SCAN": 1.47}, "least": {"r²SCAN": -2.0}, "most": {"r²SCAN": 5.0}}, "the change from the perfect film in the number of the cell's O with an initial-state shift of over +0.8 eV at charge −1 (with two electrons trapped on metals)": {"values": 29, "how_many_of_those_are_of_a_form_that": {"lies over another that a wider search found at its site": 15, "is of a sort that in HSE06 is almost never as stable as charge +1, except in Ga-rich films with no In": 29, "leaves a lasting rearrangement of the film": 4, "is shallow in r²SCAN, and may ionise in a larger cell": 4, "relaxes to another structure in HSE06": 1}, "mean": {"r²SCAN": -0.24}, "standard_deviation": {"r²SCAN": 1.27}, "least": {"r²SCAN": -4.0}, "most": {"r²SCAN": 2.0}}}